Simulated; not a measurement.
{"formula": "VIr5", "space_group": "Cmmm", "property": "relaxed structure and formation energy", "method": {"name": "r²SCAN", "program": "dft", "known_error": "On alloys and other crystals with few anions or none in our tests, it missed measured formation enthalpies by 0.05 eV per atom and volumes by 1.5% on average. Its competing phases and elements may have used one too. Put on one zero, their energies agreed within 0.13 meV per atom in nine of ten, but about one magnetic run in fifty ended in another state."}, "notes": ["A learned potential took the relaxation's first steps, and DFT finished it. No distortion of lower symmetry was looked for, except any that an order of spins or orbitals brings, so the crystal may be unstable against one.", "The values with spin–orbit coupling rest on a further run, with no atom moved. All the others leave it out.", "The hull is built from a list of measured and predicted phases of these elements, in the same method. Most of those were relaxed by a learned potential and then loosely by DFT, which in a few left the potential's cell as it was.", "In our tests the cohesive energies of 22 transition metals missed by 0.4 eV per atom on average, and a compound carries its elements' errors in proportion.", "The states at the Fermi level are averaged over about 0.1 eV.", "A label such as Ir1 counts that element's sites, in the structure's order.", "The formation energy is relative to bcc V and fcc Ir.", "Our list of phases has no other structure of this formula, so none was compared."], "values": {"formation_energy_eV_per_atom": -0.355, "energy_above_hull_meV_per_atom": 15, "cohesive_energy_eV_per_atom": 7.07, "band_gap_eV": 0.0, "states_at_fermi_level_per_eV_per_atom": 0.57, "unenhanced_sommerfeld_coefficient_mJ_per_K2_per_mol_of_atoms": 1.35, "density_g_per_cm3": 20.07, "volume_Å3_per_atom": 13.95, "magnetic_order": "none", "formation_energy_with_spin_orbit_eV_per_atom": -0.355, "band_gap_with_spin_orbit_eV": 0.0, "states_at_fermi_level_with_spin_orbit_per_eV_per_atom": 0.53, "dimensions_of_bonding": 3, "is_polar": false, "nearest_neighbours_Å": {"V–Ir": 2.65, "Ir–Ir": 2.66}, "neighbours": {"V": "12 Ir (4 at 2.65, 4 at 2.69 and 4 at 2.71 Å) [cuboctahedron]", "Ir1": "8 Ir (4 at 2.66 and 4 at 2.68 Å) and 4 V at 2.71 Å [cuboctahedron]", "Ir2": "2 V at 2.65 Å and 10 Ir at 2.66 to 2.79 Å [cuboctahedron]", "Ir3": "10 Ir at 2.68 to 2.76 Å and 2 V at 2.69 Å [cuboctahedron]"}, "shortest_distances_of_other_pairs_Å": {"V–V": 3.82}, "lowest_mixture_of_other_formulas": [{"formula": "VIr3", "space_group": "P6_3/mmc", "share_of_atoms": 0.667, "formation_energy_eV_per_atom": -0.554, "structure_is_from": "the Materials Project"}, {"formula": "Ir", "share_of_atoms": 0.333}], "energy_above_that_mixture_meV_per_atom": 15}, "structure": {"cell": {"a": 3.823, "b": 11.431, "c": 3.832}, "sites": [["V", "2a", 0, 0, 0], ["Ir", "2c", 0.5, 0, 0.5], ["Ir", "4i", 0, 0.3389, 0], ["Ir", "4j", 0, 0.1646, 0.5]], "relaxed_in": "r²SCAN", "before_relaxation": {"source": "a calculated one from the Alexandria database", "space_group": "Cmmm", "cell": {"a": 3.851, "b": 11.521, "c": 3.86}, "sites": [["V", "2a", 0, 0, 0], ["Ir", "2c", 0.5, 0, 0.5], ["Ir", "4i", 0, 0.339, 0], ["Ir", "4j", 0, 0.165, 0.5]]}}, "notes_on_the_results": {"notes": ["The VIr₃ in the mixture lies 19 meV per atom below a measured form, which is in space group Pm-3m (COD 1538096).", "The relaxed crystal is itself among the listed phases, one from Alexandria.", "No lower state came from starting with parallel spins."]}, "run_times": {"relaxation_and_ground_state": ["The learned potential PET-OMat, first guess at the structure, which DFT may not use (6 atoms): 10 s on 4 vCPUs (AMD EPYC).", "r²SCAN single point, 5 runs (6 atoms): from 6 s (378 k-points, light settings) to 11 s (378 k-points, spin-polarised, light settings) on 4 vCPUs (AMD EPYC), summing to 44 s.", "r²SCAN relaxation (6 atoms, 480 k-points, 5 steps): 14 s on 4 vCPUs (AMD EPYC).", "r²SCAN relaxation (6 atoms, 972 k-points, 4 steps): 11 s on 16 vCPUs (AMD EPYC).", "r²SCAN single point with band energies (6 atoms, 540 k-points, bands at 375 k-points): 17 s on 4 vCPUs (AMD EPYC).", "r²SCAN single point with density of states (6 atoms, 288 k-points, 2,304-point k-mesh for the density of states): 10 s on 4 vCPUs (AMD EPYC).", "r²SCAN+SOC single point with density of states (6 atoms, 288 k-points, 2,304-point k-mesh for the density of states): 19 s on 16 vCPUs (AMD EPYC).", "Together these used 14 vCPU-minutes."]}}